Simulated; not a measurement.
{"formula": "PdGeSb", "space_group": "P2_1/c", "property": "orbital make-up of the electronic states", "method": {"name": "r²SCAN, with Löwdin's projections of the states", "program": "our DFT code", "known_error": "In our tests on 61 crystals, our DFT code and VASP agreed within 0.05 eV on a centre and 1 point on a share nine times in ten, but another choice of orbitals often changes a share by 10 to 60% of itself, and typically moves a centre by 0.1 eV, or by 0.3 for an early metal's d and 0.7 for a metal's p."}, "notes": ["Our DFT code projects the states on free atoms' orbitals, made orthogonal by Löwdin's method, and our own script averages over energy, so counts and shares are approximate.", "A shell's centre is the mean energy of the middle 80% of its filled states, over all its element's atoms, and its marks are the means around their 10% and 90% points. Its count includes its share of the bonds, so a formally empty shell has one too.", "Energies are from the Fermi level, and states are counted down to −12 eV, or −17 for Ge 4s, Ge 4p, Sb 5s and Sb 5p. A shell may have gaps between its marks, so its centre is a mean and needn't be a level. Weight in a distant band can pull a mark far out, and the centre too.", "Densities of states are of both spins, and are converged to about 5%, except beside narrow peaks and in dips. Those at the Fermi level are averaged over about 0.1 eV, so beside a steep edge they take in its tail.", "The rest of the states lies in shells that aren't named, such as most elements' outer s, or in no orbital, as between the atoms. Most metals' empty p shells aren't projected on, so their neighbours' counts and shares take in part of that weight.", "These states are calculated without spin–orbit coupling, which would split Sb 5p."], "values": {"filled_shells": {"Pd 4d": {"electrons_per_atom": 9.2, "centre_eV": -4.07, "lower_mark_eV": -5.7, "upper_mark_eV": -2.6}, "Ge 4s": {"electrons_per_atom": 1.6, "centre_eV": -8.37, "lower_mark_eV": -11.0, "upper_mark_eV": -2.8}, "Ge 4p": {"electrons_per_atom": 2.6, "centre_eV": -3.29, "lower_mark_eV": -7.7, "upper_mark_eV": -0.8}, "Sb 5s": {"electrons_per_atom": 1.7, "centre_eV": -9.4, "lower_mark_eV": -11.4, "upper_mark_eV": -4.1}, "Sb 5p": {"electrons_per_atom": 3.2, "centre_eV": -3.17, "lower_mark_eV": -7.0, "upper_mark_eV": -0.7}}, "states_at_the_fermi_level_per_eV_per_atom": 0.12, "mean_states_per_eV_per_atom_in_ranges_from_the_fermi_level": {"−1.5 to 0 eV": 0.41, "−0.3 to 0 eV": 0.19, "0 to 0.3 eV": 0.15, "0 to 1.5 eV": 0.36}, "shares_at_the_fermi_level_percent": {"Sb 5p": 42, "Ge 4p": 28, "Pd 4d": 15, "Ge 4s": 7, "Sb 5s": 4, "the rest": 4}, "states_at_the_fermi_level_per_eV_per_atom_of_its_element": {"Pd 4d": 0.054, "Ge 4s": 0.026, "Ge 4p": 0.1, "Sb 5s": 0.015, "Sb 5p": 0.16}}, "structure": {"cell": {"a": 6.629, "b": 6.495, "c": 6.603, "beta": 120.17}, "sites": [["Pd", "4e", 0.2222, 0.0073, 0.0026], ["Ge", "4e", 0.155, 0.1402, 0.3234], ["Sb", "4e", 0.3376, 0.6257, 0.1862]], "relaxed_in": "r²SCAN", "starting_structure": "a calculated one from the Alexandria database"}, "ground_state": {"method": "r²SCAN", "program": "our DFT code", "energy_above_hull_meV_per_atom": 34, "magnetic_order": "none"}, "notes_on_the_results": {"notes": ["Within 1.5 eV of the Fermi level the density of states, per eV and atom and averaged over about 0.1 eV, is highest (0.56) at −1.05 eV. Within 1.5 eV of the Fermi level it is lowest (0.10) at +0.05 eV."]}, "run_times": {"this_property": ["Our DFT code, r²SCAN single point with density of states (12 atoms, 6×6×6 k-mesh, 1,440-point k-mesh for the density of states): 60 s on 16 vCPUs (AMD EPYC)."]}}